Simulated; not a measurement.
{"material": "amorphous Ba₀.₇B₀.₃O₁.₁₅ on 4H-SiC", "family": "amorphous insulators on GaN and silicon carbide", "design": {"channel": "4H-SiC", "host": "Ba", "guest": "B", "share": 0.3, "nitrogen": 0}, "what": "one periodic stack of amorphous Ba₀.₇B₀.₃O₁.₁₅ and 4H-SiC(0001), with two interfaces", "formula": "Ba28B12C120H24O58Si120", "method": "Quenched from the melt with the learned potential PET-MAD, and partly relaxed in r²SCAN with the channel's inner planes held. The barriers use this stack's line-up, HSE06 edges for the channel, and dielectric-dependent PBE0 edges for the vibrating glass. The channel is two mirrored halves, whose backs are capped with hydrogen and face each other across a gap.", "check_against_measurements": {"summary": "Barriers for holes were compared with 18 photoemission values from three groups, mostly of simple oxides on GaN. A change of insulator within one group's values was 0.63 eV off, against 1.03 eV for predicting no change, but among the metal oxides alone it was hardly better than predicting no change. Barriers for electrons failed the same check (1.6 eV off, no better than no change), and oxynitrides, the interface's own dipole and the other properties are unchecked.", "properties": {"barrier for holes": {"bar": "missed, with an error in a change of 0.63 eV, where 0.5 was allowed and predicting no change gives 1.03", "least_change_taken_as_resolved": "0.65 eV"}}, "failed": {"barrier for electrons": "an error in a change of 1.63 eV, against a bar of 0.50 and 1.60 for predicting no change"}}, "known_limit": "Against 12 measured cases on GaN and SiC, ten of this method's conduction edges were within about 0.8 eV, as often high as low. MgO's was about 3 eV too low, and that of an oxide of Al and Ti 1.5 eV too high. So a change in the barrier for electrons between insulators was no better than predicting none.", "caveats": ["By our own rule, a cell is partly crystallised if its cations' strongest Bragg peak is over half a perfect crystal's. Glassy ones have 0.15 to 0.4 of it, and some lie between.", "The hybrid's gaps of these glasses can miss those of real films by about 2 eV either way. Silica's is 9.9 eV against a measured 8.9 (Afanas'ev and Stesmans, 2000), and MgO's barriers on GaN are 2.3 eV for holes and 0.1 for electrons, against a measured 1.2 and 2.8 (Supardan and colleagues, 2019)."], "quench_ps": 13.8, "partly_crystallised": false, "strongest_bragg_peak_of_the_cations": 0.275, "barriers_ev": {"electrons": 0.454, "holes": 1.479}, "r2scan_gap_at_one_k_point_ev": 1.548, "largest_force_left_ev_angstrom": 0.152, "structure_from_learned_potential": {"lattice_angstrom": [[9.228, 5.328, 0.0], [-9.228, 5.328, 0.0], [0.0, 0.0, 51.193]], "sites_fractional": [["Si", 0.9986, 0.503, 0.5358], ["Si", 0.165, 0.8336, 0.5373], ["Si", 0.9977, 0.9985, 0.5388], ["Si", 0.1682, 0.3316, 0.5377], ["Si", 0.333, 0.6719, 0.5371], ["Si", 0.339, 0.1708, 0.5377], ["Si", 0.4999, 0.5042, 0.5256], ["Si", 0.6651, 0.8372, 0.5369], ["Si", 0.5017, 0.0048, 0.5376], ["Si", 0.6687, 0.3351, 0.5247], ["Si", 0.8175, 0.6534, 0.5363], ["Si", 0.8379, 0.1747, 0.5372], ["C", 0.1662, 0.6682, 0.5235], ["C", 0.3341, 0.0029, 0.5244], ["C", 0.1683, 0.1655, 0.5249], ["C", 0.3313, 0.5012, 0.5234], ["C", 0.4995, 0.8371, 0.5239], ["C", 0.5005, 0.3358, 0.5217], ["C", 0.6658, 0.6714, 0.5218], ["C", 0.8339, 0.004, 0.5245], ["C", 0.6678, 0.1676, 0.5227], ["C", 0.8342, 0.5016, 0.5211], ["C", 0.9917, 0.8271, 0.5253], ["C", 0.0041, 0.3372, 0.5239], ["Si", 0.1672, 0.6676, 0.4868], ["Si", 0.3324, 0.9995, 0.4872], ["Si", 0.1657, 0.165, 0.4874], ["Si", 0.3315, 0.5004, 0.4856], ["Si", 0.4993, 0.8344, 0.487], ["Si", 0.4986, 0.3324, 0.4842], ["Si", 0.668, 0.6695, 0.4851], ["Si", 0.8341, 0.0013, 0.4873], ["Si", 0.6671, 0.1651, 0.4854], ["Si", 0.8355, 0.5018, 0.4847], ["Si", 0.9986, 0.8326, 0.4875], ["Si", 0.0012, 0.3334, 0.4869], ["C", 0.1667, 0.5, 0.4739], ["C", 0.3333, 0.8333, 0.4739], ["C", 0.1667, 1.0, 0.4739], ["C", 0.3333, 0.3333, 0.4739], ["C", 0.5, 0.6667, 0.4739], ["C", 0.5, 0.1667, 0.4739], ["C", 0.6667, 0.5, 0.4739], ["C", 0.8333, 0.8333, 0.4739], ["C", 0.6667, 1.0, 0.4739], ["C", 0.8333, 0.3333, 0.4739], ["C", 0.0, 0.6667, 0.4739], ["C", 0.0, 0.1667, 0.4739], ["Si", 0.1667, 0.5, 0.4369], ["Si", 0.3333, 0.8333, 0.4369], ["Si", 0.1667, 1.0, 0.4369], ["Si", 0.3333, 0.3333, 0.4369], ["Si", 0.5, 0.6667, 0.4369], ["Si", 0.5, 0.1667, 0.4369], ["Si", 0.6667, 0.5, 0.4369], ["Si", 0.8333, 0.8333, 0.4369], ["Si", 0.6667, 1.0, 0.4369], ["Si", 0.8333, 0.3333, 0.4369], ["Si", 0.0, 0.6667, 0.4369], ["Si", 0.0, 0.1667, 0.4369], ["C", 0.1667, 0.6667, 0.4246], ["C", 0.3333, 0.0, 0.4246], ["C", 0.1667, 0.1667, 0.4246], ["C", 0.3333, 0.5, 0.4246], ["C", 0.5, 0.8333, 0.4246], ["C", 0.5, 0.3333, 0.4246], ["C", 0.6667, 0.6667, 0.4246], ["C", 0.8333, 0.0, 0.4246], ["C", 0.6667, 0.1667, 0.4246], ["C", 0.8333, 0.5, 0.4246], ["C", 0.0, 0.8333, 0.4246], ["C", 0.0, 0.3333, 0.4246], ["Si", 0.1667, 0.6667, 0.3877], ["Si", 0.3333, 0.0, 0.3877], ["Si", 0.1667, 0.1667, 0.3877], ["Si", 0.3333, 0.5, 0.3877], ["Si", 0.5, 0.8333, 0.3877], ["Si", 0.5, 0.3333, 0.3877], ["Si", 0.6667, 0.6667, 0.3877], ["Si", 0.8333, 0.0, 0.3877], ["Si", 0.6667, 0.1667, 0.3877], ["Si", 0.8333, 0.5, 0.3877], ["Si", 0.0, 0.8333, 0.3877], ["Si", 0.0, 0.3333, 0.3877], ["C", 1.0, 0.5, 0.3756], ["C", 0.1667, 0.8333, 0.3756], ["C", 0.0, 0.0, 0.3756], ["C", 0.1667, 0.3333, 0.3756], ["C", 0.3333, 0.6667, 0.3756], ["C", 0.3333, 0.1667, 0.3756], ["C", 0.5, 0.5, 0.3756], ["C", 0.6667, 0.8333, 0.3756], ["C", 0.5, 1.0, 0.3756], ["C", 0.6667, 0.3333, 0.3756], ["C", 0.8333, 0.6667, 0.3756], ["C", 0.8333, 0.1667, 0.3756], ["Si", 1.0, 0.5, 0.3386], ["Si", 0.1667, 0.8333, 0.3386], ["Si", 0.0, 0.0, 0.3386], ["Si", 0.1667, 0.3333, 0.3386], ["Si", 0.3333, 0.6667, 0.3386], ["Si", 0.3333, 0.1667, 0.3386], ["Si", 0.5, 0.5, 0.3386], ["Si", 0.6667, 0.8333, 0.3386], ["Si", 0.5, 1.0, 0.3386], ["Si", 0.6667, 0.3333, 0.3386], ["Si", 0.8333, 0.6667, 0.3386], ["Si", 0.8333, 0.1667, 0.3386], ["C", 0.1667, 0.6667, 0.3263], ["C", 0.3333, 0.0, 0.3263], ["C", 0.1667, 0.1667, 0.3263], ["C", 0.3333, 0.5, 0.3263], ["C", 0.5, 0.8333, 0.3263], ["C", 0.5, 0.3333, 0.3263], ["C", 0.6667, 0.6667, 0.3263], ["C", 0.8333, 0.0, 0.3263], ["C", 0.6667, 0.1667, 0.3263], ["C", 0.8333, 0.5, 0.3263], ["C", 0.0, 0.8333, 0.3263], ["C", 0.0, 0.3333, 0.3263], ["H", 0.1667, 0.6667, 0.3054], ["H", 0.3333, 0.0, 0.3054], ["H", 0.1667, 0.1667, 0.3054], ["H", 0.3333, 0.5, 0.3054], ["H", 0.5, 0.8333, 0.3054], ["H", 0.5, 0.3333, 0.3054], ["H", 0.6667, 0.6667, 0.3054], ["H", 0.8333, 0.0, 0.3054], ["H", 0.6667, 0.1667, 0.3054], ["H", 0.8333, 0.5, 0.3054], ["H", 0.0, 0.8333, 0.3054], ["H", 0.0, 0.3333, 0.3054], ["Si", 0.9977, 0.5029, 0.9971], ["Si", 0.177, 0.8355, 0.9986], ["Si", 0.003, 0.9968, 0.9982], ["Si", 0.1706, 0.3383, 0.0005], ["Si", 0.3295, 0.6595, 0.9987], ["Si", 0.337, 0.1741, 0.9972], ["Si", 0.4953, 0.5029, 0.0015], ["Si", 0.6711, 0.8386, 0.0001], ["Si", 0.4994, 0.0007, 0.0078], ["Si", 0.6676, 0.3313, 0.9985], ["Si", 0.825, 0.6601, 0.998], ["Si", 0.8356, 0.1614, 0.0009], ["C", 0.1678, 0.6657, 0.0114], ["C", 0.3357, 0.0067, 0.0125], ["C", 0.1682, 0.1675, 0.0112], ["C", 0.3315, 0.5013, 0.0144], ["C", 0.4983, 0.8314, 0.0113], ["C", 0.5023, 0.3361, 0.0115], ["C", 0.6652, 0.6701, 0.012], ["C", 0.8369, 0.9984, 0.0129], ["C", 0.6694, 0.1655, 0.0126], ["C", 0.8311, 0.4979, 0.0116], ["C", 0.0017, 0.8289, 0.0104], ["C", 0.9986, 0.3334, 0.011], ["Si", 0.1659, 0.6656, 0.0484], ["Si", 0.3325, 0.0015, 0.0497], ["Si", 0.1672, 0.1669, 0.0484], ["Si", 0.3324, 0.5, 0.0499], ["Si", 0.4992, 0.8315, 0.0496], ["Si", 0.5003, 0.334, 0.0486], ["Si", 0.6673, 0.6676, 0.049], ["Si", 0.8349, 0.9995, 0.0494], ["Si", 0.668, 0.1678, 0.05], ["Si", 0.8332, 0.5003, 0.0484], ["Si", 1.0, 0.8318, 0.048], ["Si", 0.0, 0.3338, 0.0485], ["C", 0.1667, 0.5, 0.0614], ["C", 0.3333, 0.8333, 0.0614], ["C", 0.1667, 1.0, 0.0614], ["C", 0.3333, 0.3333, 0.0614], ["C", 0.5, 0.6667, 0.0614], ["C", 0.5, 0.1667, 0.0614], ["C", 0.6667, 0.5, 0.0614], ["C", 0.8333, 0.8333, 0.0614], ["C", 0.6667, 1.0, 0.0614], ["C", 0.8333, 0.3333, 0.0614], ["C", 0.0, 0.6667, 0.0614], ["C", 0.0, 0.1667, 0.0614], ["Si", 0.1667, 0.5, 0.0984], ["Si", 0.3333, 0.8333, 0.0984], ["Si", 0.1667, 1.0, 0.0984], ["Si", 0.3333, 0.3333, 0.0984], ["Si", 0.5, 0.6667, 0.0984], ["Si", 0.5, 0.1667, 0.0984], ["Si", 0.6667, 0.5, 0.0984], ["Si", 0.8333, 0.8333, 0.0984], ["Si", 0.6667, 1.0, 0.0984], ["Si", 0.8333, 0.3333, 0.0984], ["Si", 0.0, 0.6667, 0.0984], ["Si", 0.0, 0.1667, 0.0984], ["C", 0.1667, 0.6667, 0.1107], ["C", 0.3333, 0.0, 0.1107], ["C", 0.1667, 0.1667, 0.1107], ["C", 0.3333, 0.5, 0.1107], ["C", 0.5, 0.8333, 0.1107], ["C", 0.5, 0.3333, 0.1107], ["C", 0.6667, 0.6667, 0.1107], ["C", 0.8333, 0.0, 0.1107], ["C", 0.6667, 0.1667, 0.1107], ["C", 0.8333, 0.5, 0.1107], ["C", 0.0, 0.8333, 0.1107], ["C", 0.0, 0.3333, 0.1107], ["Si", 0.1667, 0.6667, 0.1476], ["Si", 0.3333, 0.0, 0.1476], ["Si", 0.1667, 0.1667, 0.1476], ["Si", 0.3333, 0.5, 0.1476], ["Si", 0.5, 0.8333, 0.1476], ["Si", 0.5, 0.3333, 0.1476], ["Si", 0.6667, 0.6667, 0.1476], ["Si", 0.8333, 0.0, 0.1476], ["Si", 0.6667, 0.1667, 0.1476], ["Si", 0.8333, 0.5, 0.1476], ["Si", 0.0, 0.8333, 0.1476], ["Si", 0.0, 0.3333, 0.1476], ["C", 1.0, 0.5, 0.1597], ["C", 0.1667, 0.8333, 0.1597], ["C", 0.0, 0.0, 0.1597], ["C", 0.1667, 0.3333, 0.1597], ["C", 0.3333, 0.6667, 0.1597], ["C", 0.3333, 0.1667, 0.1597], ["C", 0.5, 0.5, 0.1597], ["C", 0.6667, 0.8333, 0.1597], ["C", 0.5, 1.0, 0.1597], ["C", 0.6667, 0.3333, 0.1597], ["C", 0.8333, 0.6667, 0.1597], ["C", 0.8333, 0.1667, 0.1597], ["Si", 1.0, 0.5, 0.1967], ["Si", 0.1667, 0.8333, 0.1967], ["Si", 0.0, 0.0, 0.1967], ["Si", 0.1667, 0.3333, 0.1967], ["Si", 0.3333, 0.6667, 0.1967], ["Si", 0.3333, 0.1667, 0.1967], ["Si", 0.5, 0.5, 0.1967], ["Si", 0.6667, 0.8333, 0.1967], ["Si", 0.5, 1.0, 0.1967], ["Si", 0.6667, 0.3333, 0.1967], ["Si", 0.8333, 0.6667, 0.1967], ["Si", 0.8333, 0.1667, 0.1967], ["C", 0.1667, 0.6667, 0.2091], ["C", 0.3333, 0.0, 0.2091], ["C", 0.1667, 0.1667, 0.2091], ["C", 0.3333, 0.5, 0.2091], ["C", 0.5, 0.8333, 0.2091], ["C", 0.5, 0.3333, 0.2091], ["C", 0.6667, 0.6667, 0.2091], ["C", 0.8333, 0.0, 0.2091], ["C", 0.6667, 0.1667, 0.2091], ["C", 0.8333, 0.5, 0.2091], ["C", 0.0, 0.8333, 0.2091], ["C", 0.0, 0.3333, 0.2091], ["H", 0.1667, 0.6667, 0.23], ["H", 0.3333, 0.0, 0.23], ["H", 0.1667, 0.1667, 0.23], ["H", 0.3333, 0.5, 0.23], ["H", 0.5, 0.8333, 0.23], ["H", 0.5, 0.3333, 0.23], ["H", 0.6667, 0.6667, 0.23], ["H", 0.8333, 0.0, 0.23], ["H", 0.6667, 0.1667, 0.23], ["H", 0.8333, 0.5, 0.23], ["H", 0.0, 0.8333, 0.23], ["H", 0.0, 0.3333, 0.23], ["O", 0.9467, 0.6211, 0.668], ["Ba", 0.7008, 0.3263, 0.5879], ["O", 0.792, 0.6413, 0.9671], ["O", 0.8406, 0.5254, 0.7468], ["O", 0.2256, 0.0214, 0.9051], ["O", 0.3422, 0.4819, 0.9309], ["Ba", 0.4301, 0.611, 0.7283], ["Ba", 0.4122, 0.9711, 0.7745], ["O", 0.9685, 0.5058, 0.5665], ["O", 0.1537, 0.181, 0.6929], ["B", 0.3317, 0.4979, 0.9579], ["Ba", 0.6539, 0.5513, 0.6614], ["O", 0.6053, 0.9225, 0.8064], ["O", 0.3315, 0.6637, 0.5684], ["Ba", 0.3874, 0.2269, 0.7198], ["O", 0.1877, 0.3426, 0.5689], ["O", 0.4055, 0.9991, 0.6927], ["Ba", 0.8567, 0.7311, 0.8599], ["O", 0.4414, 0.8649, 0.7272], ["Ba", 0.797, 0.0114, 0.6024], ["O", 0.9923, 0.5096, 0.966], ["O", 0.387, 0.212, 0.5678], ["Ba", 0.5907, 0.9453, 0.8568], ["Ba", 0.7204, 0.3912, 0.7907], ["Ba", 0.956, 0.7644, 0.5986], ["Ba", 0.1431, 0.1734, 0.9335], ["O", 0.8116, 0.2213, 0.6617], ["Ba", 0.9645, 0.7988, 0.7722], ["B", 0.3666, 0.929, 0.7167], ["B", 0.4036, 0.3038, 0.7788], ["O", 0.6334, 0.2681, 0.9098], ["B", 0.1037, 0.964, 0.8894], ["O", 0.2836, 0.2962, 0.767], ["O", 0.8339, 0.196, 0.5682], ["O", 0.197, 0.3693, 0.9691], ["O", 0.5103, 0.651, 0.6855], ["O", 0.6593, 0.4485, 0.713], ["O", 0.0829, 0.6384, 0.8953], ["Ba", 0.0134, 0.7633, 0.9394], ["O", 0.572, 0.9046, 0.6355], ["Ba", 0.858, 0.3213, 0.93], ["O", 0.6521, 0.5862, 0.7508], ["O", 0.017, 0.4532, 0.6529], ["Ba", 0.6005, 0.6627, 0.8008], ["Ba", 0.3592, 0.88, 0.6039], ["B", 0.7308, 0.0031, 0.9552], ["Ba", 0.903, 0.4109, 0.704], ["O", 0.9983, 0.9925, 0.9669], ["O", 0.167, 0.9357, 0.629], ["O", 0.8295, 0.9665, 0.7862], ["Ba", 0.5453, 0.7323, 0.9188], ["O", 0.5263, 0.0306, 0.5685], ["Ba", 0.4991, 0.5569, 0.5888], ["O", 0.1679, 0.834, 0.5686], ["O", 0.943, 0.1696, 0.7147], ["Ba", 0.2232, 0.1727, 0.6067], ["O", 0.4672, 0.5077, 0.9704], ["O", 0.6945, 0.0105, 0.9305], ["O", 0.3957, 0.6606, 0.625], ["O", 0.3371, 0.6361, 0.9671], ["O", 0.6622, 0.8176, 0.5677], ["O", 0.2609, 0.938, 0.731], ["O", 0.996, 0.9973, 0.5704], ["O", 0.3559, 0.7922, 0.8929], ["Ba", 0.585, 0.4298, 0.9363], ["O", 0.6523, 0.7359, 0.6268], ["O", 0.7578, 0.5939, 0.5656], ["O", 0.7683, 0.1579, 0.788], ["B", 0.085, 0.244, 0.7056], ["O", 0.4367, 0.3853, 0.6317], ["Ba", 0.6298, 0.961, 0.6832], ["B", 0.539, 0.7642, 0.6303], ["O", 0.8182, 0.1334, 0.9687], ["O", 0.2207, 0.8564, 0.9683], ["B", 0.9423, 0.5332, 0.6484], ["B", 0.2183, 0.714, 0.8938], ["Ba", 0.2204, 0.1224, 0.8245], ["O", 0.8726, 0.5118, 0.6252], ["O", 0.9686, 0.9006, 0.9012], ["B", 0.7358, 0.0172, 0.7936], ["O", 0.6398, 0.7664, 0.8659], ["O", 0.1099, 0.9663, 0.8624], ["O", 0.6737, 0.8689, 0.9678], ["O", 0.8116, 0.6462, 0.8108], ["B", 0.9355, 0.2926, 0.6483], ["Ba", 0.4388, 0.0459, 0.9329], ["Ba", 0.1367, 0.9189, 0.6752], ["O", 0.0052, 0.2469, 0.632], ["B", 0.7157, 0.5216, 0.7364], ["O", 0.1646, 0.3936, 0.7116], ["Ba", 0.282, 0.4519, 0.6609], ["Ba", 0.0063, 0.2099, 0.7621], ["O", 0.6629, 0.3031, 0.9676], ["Ba", 0.1199, 0.4835, 0.5994], ["O", 0.3435, 0.1791, 0.9656], ["O", 0.4734, 0.2355, 0.7672], ["O", 0.4574, 0.3711, 0.8026], ["O", 0.1937, 0.9408, 0.7966]]}, "structure_after_r2scan": {"lattice_angstrom": [[9.228, 5.328, 0.0], [-9.228, 5.328, 0.0], [0.0, 0.0, 51.193]], "sites_fractional": [["Si", 0.9986, 0.5021, 0.5359], ["Si", 0.1657, 0.833, 0.5373], ["Si", 0.9967, 0.9955, 0.5389], ["Si", 0.1687, 0.3291, 0.5374], ["Si", 0.3315, 0.6687, 0.537], ["Si", 0.3391, 0.1694, 0.5372], ["Si", 0.5001, 0.5029, 0.5259], ["Si", 0.6634, 0.8337, 0.5369], ["Si", 0.5007, 0.0019, 0.5375], ["Si", 0.6682, 0.3341, 0.5251], ["Si", 0.8166, 0.6511, 0.536], ["Si", 0.8382, 0.1729, 0.5375], ["C", 0.166, 0.6674, 0.5236], ["C", 0.3341, 0.0014, 0.5242], ["C", 0.1672, 0.1627, 0.5248], ["C", 0.3313, 0.4994, 0.5233], ["C", 0.4985, 0.8347, 0.524], ["C", 0.5001, 0.3346, 0.5212], ["C", 0.6655, 0.6699, 0.5216], ["C", 0.833, 0.0019, 0.5249], ["C", 0.6677, 0.1667, 0.5231], ["C", 0.834, 0.4998, 0.521], ["C", 0.992, 0.8258, 0.5254], ["C", 0.0041, 0.3359, 0.5242], ["Si", 0.1671, 0.6673, 0.4869], ["Si", 0.3322, 0.999, 0.4872], ["Si", 0.1654, 0.1642, 0.4875], ["Si", 0.3318, 0.5003, 0.4857], ["Si", 0.4989, 0.8339, 0.4871], ["Si", 0.4986, 0.3323, 0.484], ["Si", 0.6677, 0.6692, 0.4851], ["Si", 0.8339, 0.001, 0.4876], ["Si", 0.6672, 0.1653, 0.4856], ["Si", 0.8354, 0.5012, 0.4847], ["Si", 0.9983, 0.8319, 0.4877], ["Si", 0.0013, 0.3332, 0.4872], ["C", 0.1667, 0.5, 0.4739], ["C", 0.3333, 0.8333, 0.4739], ["C", 0.1667, 1.0, 0.4739], ["C", 0.3333, 0.3333, 0.4739], ["C", 0.5, 0.6667, 0.4739], ["C", 0.5, 0.1667, 0.4739], ["C", 0.6667, 0.5, 0.4739], ["C", 0.8333, 0.8333, 0.4739], ["C", 0.6667, 1.0, 0.4739], ["C", 0.8333, 0.3333, 0.4739], ["C", 0.0, 0.6667, 0.4739], ["C", 0.0, 0.1667, 0.4739], ["Si", 0.1667, 0.5, 0.4369], ["Si", 0.3333, 0.8333, 0.4369], ["Si", 0.1667, 1.0, 0.4369], ["Si", 0.3333, 0.3333, 0.4369], ["Si", 0.5, 0.6667, 0.4369], ["Si", 0.5, 0.1667, 0.4369], ["Si", 0.6667, 0.5, 0.4369], ["Si", 0.8333, 0.8333, 0.4369], ["Si", 0.6667, 1.0, 0.4369], ["Si", 0.8333, 0.3333, 0.4369], ["Si", 0.0, 0.6667, 0.4369], ["Si", 0.0, 0.1667, 0.4369], ["C", 0.1667, 0.6667, 0.4246], ["C", 0.3333, 0.0, 0.4246], ["C", 0.1667, 0.1667, 0.4246], ["C", 0.3333, 0.5, 0.4246], ["C", 0.5, 0.8333, 0.4246], ["C", 0.5, 0.3333, 0.4246], ["C", 0.6667, 0.6667, 0.4246], ["C", 0.8333, 0.0, 0.4246], ["C", 0.6667, 0.1667, 0.4246], ["C", 0.8333, 0.5, 0.4246], ["C", 0.0, 0.8333, 0.4246], ["C", 0.0, 0.3333, 0.4246], ["Si", 0.1667, 0.6667, 0.3877], ["Si", 0.3333, 0.0, 0.3877], ["Si", 0.1667, 0.1667, 0.3877], ["Si", 0.3333, 0.5, 0.3877], ["Si", 0.5, 0.8333, 0.3877], ["Si", 0.5, 0.3333, 0.3877], ["Si", 0.6667, 0.6667, 0.3877], ["Si", 0.8333, 0.0, 0.3877], ["Si", 0.6667, 0.1667, 0.3877], ["Si", 0.8333, 0.5, 0.3877], ["Si", 0.0, 0.8333, 0.3877], ["Si", 0.0, 0.3333, 0.3877], ["C", 1.0, 0.5, 0.3756], ["C", 0.1667, 0.8333, 0.3756], ["C", 0.0, 0.0, 0.3756], ["C", 0.1667, 0.3333, 0.3756], ["C", 0.3333, 0.6667, 0.3756], ["C", 0.3333, 0.1667, 0.3756], ["C", 0.5, 0.5, 0.3756], ["C", 0.6667, 0.8333, 0.3756], ["C", 0.5, 1.0, 0.3756], ["C", 0.6667, 0.3333, 0.3756], ["C", 0.8333, 0.6667, 0.3756], ["C", 0.8333, 0.1667, 0.3756], ["Si", 1.0, 0.5, 0.3386], ["Si", 0.1667, 0.8333, 0.3386], ["Si", 0.0, 0.0, 0.3386], ["Si", 0.1667, 0.3333, 0.3386], ["Si", 0.3333, 0.6667, 0.3386], ["Si", 0.3333, 0.1667, 0.3386], ["Si", 0.5, 0.5, 0.3386], ["Si", 0.6667, 0.8333, 0.3386], ["Si", 0.5, 1.0, 0.3386], ["Si", 0.6667, 0.3333, 0.3386], ["Si", 0.8333, 0.6667, 0.3386], ["Si", 0.8333, 0.1667, 0.3386], ["C", 0.1667, 0.6667, 0.3263], ["C", 0.3333, 0.0, 0.3263], ["C", 0.1667, 0.1667, 0.3263], ["C", 0.3333, 0.5, 0.3263], ["C", 0.5, 0.8333, 0.3263], ["C", 0.5, 0.3333, 0.3263], ["C", 0.6667, 0.6667, 0.3263], ["C", 0.8333, 0.0, 0.3263], ["C", 0.6667, 0.1667, 0.3263], ["C", 0.8333, 0.5, 0.3263], ["C", 0.0, 0.8333, 0.3263], ["C", 0.0, 0.3333, 0.3263], ["H", 0.1667, 0.6667, 0.3054], ["H", 0.3333, 0.0, 0.3054], ["H", 0.1667, 0.1667, 0.3054], ["H", 0.3333, 0.5, 0.3054], ["H", 0.5, 0.8333, 0.3054], ["H", 0.5, 0.3333, 0.3054], ["H", 0.6667, 0.6667, 0.3054], ["H", 0.8333, 0.0, 0.3054], ["H", 0.6667, 0.1667, 0.3054], ["H", 0.8333, 0.5, 0.3054], ["H", 0.0, 0.8333, 0.3054], ["H", 0.0, 0.3333, 0.3054], ["Si", 0.998, 0.5036, 0.9977], ["Si", 0.1767, 0.8343, 0.9984], ["Si", 0.0016, 0.996, 0.9982], ["Si", 0.1678, 0.335, 0.0013], ["Si", 0.3279, 0.6575, 0.9997], ["Si", 0.3353, 0.1721, 0.9976], ["Si", 0.4944, 0.5001, 0.0015], ["Si", 0.6702, 0.8387, 0.0006], ["Si", 0.4982, 0.9999, 0.0075], ["Si", 0.6668, 0.3324, 0.9985], ["Si", 0.8276, 0.6621, 0.9981], ["Si", 0.8349, 0.1614, 0.0015], ["C", 0.1674, 0.6653, 0.0117], ["C", 0.3343, 0.0049, 0.0125], ["C", 0.1666, 0.1657, 0.0114], ["C", 0.331, 0.4989, 0.0145], ["C", 0.4971, 0.8303, 0.0116], ["C", 0.5015, 0.3347, 0.0116], ["C", 0.6647, 0.669, 0.0117], ["C", 0.8364, 0.9982, 0.0131], ["C", 0.6683, 0.1657, 0.0124], ["C", 0.831, 0.4984, 0.0116], ["C", 0.0021, 0.8293, 0.0104], ["C", 0.9979, 0.3334, 0.0113], ["Si", 0.1657, 0.6655, 0.0485], ["Si", 0.3325, 0.0013, 0.0497], ["Si", 0.1669, 0.1664, 0.0485], ["Si", 0.3322, 0.4995, 0.0501], ["Si", 0.4988, 0.8316, 0.0498], ["Si", 0.5002, 0.3338, 0.0486], ["Si", 0.6671, 0.6673, 0.0488], ["Si", 0.8349, 0.9993, 0.0494], ["Si", 0.6674, 0.1675, 0.0499], ["Si", 0.833, 0.5003, 0.0483], ["Si", 0.0003, 0.8317, 0.0479], ["Si", 0.9997, 0.3336, 0.0487], ["C", 0.1667, 0.5, 0.0614], ["C", 0.3333, 0.8333, 0.0614], ["C", 0.1667, 1.0, 0.0614], ["C", 0.3333, 0.3333, 0.0614], ["C", 0.5, 0.6667, 0.0614], ["C", 0.5, 0.1667, 0.0614], ["C", 0.6667, 0.5, 0.0614], ["C", 0.8333, 0.8333, 0.0614], ["C", 0.6667, 1.0, 0.0614], ["C", 0.8333, 0.3333, 0.0614], ["C", 0.0, 0.6667, 0.0614], ["C", 0.0, 0.1667, 0.0614], ["Si", 0.1667, 0.5, 0.0984], ["Si", 0.3333, 0.8333, 0.0984], ["Si", 0.1667, 1.0, 0.0984], ["Si", 0.3333, 0.3333, 0.0984], ["Si", 0.5, 0.6667, 0.0984], ["Si", 0.5, 0.1667, 0.0984], ["Si", 0.6667, 0.5, 0.0984], ["Si", 0.8333, 0.8333, 0.0984], ["Si", 0.6667, 1.0, 0.0984], ["Si", 0.8333, 0.3333, 0.0984], ["Si", 0.0, 0.6667, 0.0984], ["Si", 0.0, 0.1667, 0.0984], ["C", 0.1667, 0.6667, 0.1107], ["C", 0.3333, 0.0, 0.1107], ["C", 0.1667, 0.1667, 0.1107], ["C", 0.3333, 0.5, 0.1107], ["C", 0.5, 0.8333, 0.1107], ["C", 0.5, 0.3333, 0.1107], ["C", 0.6667, 0.6667, 0.1107], ["C", 0.8333, 0.0, 0.1107], ["C", 0.6667, 0.1667, 0.1107], ["C", 0.8333, 0.5, 0.1107], ["C", 0.0, 0.8333, 0.1107], ["C", 0.0, 0.3333, 0.1107], ["Si", 0.1667, 0.6667, 0.1476], ["Si", 0.3333, 0.0, 0.1476], ["Si", 0.1667, 0.1667, 0.1476], ["Si", 0.3333, 0.5, 0.1476], ["Si", 0.5, 0.8333, 0.1476], ["Si", 0.5, 0.3333, 0.1476], ["Si", 0.6667, 0.6667, 0.1476], ["Si", 0.8333, 0.0, 0.1476], ["Si", 0.6667, 0.1667, 0.1476], ["Si", 0.8333, 0.5, 0.1476], ["Si", 0.0, 0.8333, 0.1476], ["Si", 0.0, 0.3333, 0.1476], ["C", 1.0, 0.5, 0.1597], ["C", 0.1667, 0.8333, 0.1597], ["C", 0.0, 0.0, 0.1597], ["C", 0.1667, 0.3333, 0.1597], ["C", 0.3333, 0.6667, 0.1597], ["C", 0.3333, 0.1667, 0.1597], ["C", 0.5, 0.5, 0.1597], ["C", 0.6667, 0.8333, 0.1597], ["C", 0.5, 1.0, 0.1597], ["C", 0.6667, 0.3333, 0.1597], ["C", 0.8333, 0.6667, 0.1597], ["C", 0.8333, 0.1667, 0.1597], ["Si", 1.0, 0.5, 0.1967], ["Si", 0.1667, 0.8333, 0.1967], ["Si", 0.0, 0.0, 0.1967], ["Si", 0.1667, 0.3333, 0.1967], ["Si", 0.3333, 0.6667, 0.1967], ["Si", 0.3333, 0.1667, 0.1967], ["Si", 0.5, 0.5, 0.1967], ["Si", 0.6667, 0.8333, 0.1967], ["Si", 0.5, 1.0, 0.1967], ["Si", 0.6667, 0.3333, 0.1967], ["Si", 0.8333, 0.6667, 0.1967], ["Si", 0.8333, 0.1667, 0.1967], ["C", 0.1667, 0.6667, 0.2091], ["C", 0.3333, 0.0, 0.2091], ["C", 0.1667, 0.1667, 0.2091], ["C", 0.3333, 0.5, 0.2091], ["C", 0.5, 0.8333, 0.2091], ["C", 0.5, 0.3333, 0.2091], ["C", 0.6667, 0.6667, 0.2091], ["C", 0.8333, 0.0, 0.2091], ["C", 0.6667, 0.1667, 0.2091], ["C", 0.8333, 0.5, 0.2091], ["C", 0.0, 0.8333, 0.2091], ["C", 0.0, 0.3333, 0.2091], ["H", 0.1667, 0.6667, 0.23], ["H", 0.3333, 0.0, 0.23], ["H", 0.1667, 0.1667, 0.23], ["H", 0.3333, 0.5, 0.23], ["H", 0.5, 0.8333, 0.23], ["H", 0.5, 0.3333, 0.23], ["H", 0.6667, 0.6667, 0.23], ["H", 0.8333, 0.0, 0.23], ["H", 0.6667, 0.1667, 0.23], ["H", 0.8333, 0.5, 0.23], ["H", 0.0, 0.8333, 0.23], ["H", 0.0, 0.3333, 0.23], ["O", 0.9485, 0.5908, 0.6683], ["Ba", 0.6904, 0.3128, 0.587], ["O", 0.8017, 0.6494, 0.9668], ["O", 0.8526, 0.4851, 0.7452], ["O", 0.2363, 0.0209, 0.9065], ["O", 0.3313, 0.4715, 0.9314], ["Ba", 0.4437, 0.5655, 0.7298], ["Ba", 0.4243, 0.9295, 0.7779], ["O", 0.9689, 0.5063, 0.5666], ["O", 0.1706, 0.1497, 0.6931], ["B", 0.3235, 0.4833, 0.9588], ["Ba", 0.6594, 0.526, 0.6603], ["O", 0.6428, 0.911, 0.8077], ["O", 0.3265, 0.6551, 0.5683], ["Ba", 0.3997, 0.1796, 0.7198], ["O", 0.1902, 0.3357, 0.5686], ["O", 0.4013, 0.9461, 0.6963], ["Ba", 0.9313, 0.7229, 0.8534], ["O", 0.4398, 0.8142, 0.731], ["Ba", 0.7919, 0.9986, 0.6022], ["O", 0.9966, 0.5138, 0.9665], ["O", 0.3911, 0.2127, 0.5671], ["Ba", 0.6709, 0.9219, 0.858], ["Ba", 0.742, 0.3577, 0.7902], ["Ba", 0.9554, 0.7466, 0.598], ["Ba", 0.1452, 0.1703, 0.9336], ["O", 0.8199, 0.1839, 0.661], ["Ba", 0.9889, 0.7626, 0.7692], ["B", 0.3623, 0.8749, 0.7204], ["B", 0.4269, 0.2754, 0.7773], ["O", 0.6592, 0.2986, 0.9108], ["B", 0.1226, 0.9774, 0.8888], ["O", 0.3109, 0.271, 0.7642], ["O", 0.8355, 0.193, 0.5687], ["O", 0.1909, 0.362, 0.9696], ["O", 0.5164, 0.6215, 0.6856], ["O", 0.663, 0.4115, 0.713], ["O", 0.119, 0.6841, 0.8892], ["Ba", 0.0203, 0.7744, 0.9378], ["O", 0.5675, 0.8827, 0.6361], ["Ba", 0.8732, 0.3283, 0.9322], ["O", 0.6787, 0.5643, 0.75], ["O", 0.0153, 0.4227, 0.652], ["Ba", 0.6365, 0.6433, 0.8041], ["Ba", 0.3593, 0.861, 0.6031], ["B", 0.7379, 0.0067, 0.9554], ["Ba", 0.908, 0.3732, 0.7033], ["O", 0.9954, 0.9908, 0.9669], ["O", 0.167, 0.9095, 0.6291], ["O", 0.8674, 0.9466, 0.7884], ["Ba", 0.4971, 0.7338, 0.9277], ["O", 0.5255, 0.026, 0.5685], ["Ba", 0.4939, 0.5406, 0.5881], ["O", 0.1714, 0.8368, 0.5686], ["O", 0.9524, 0.1274, 0.7137], ["Ba", 0.2188, 0.149, 0.6054], ["O", 0.4621, 0.4988, 0.9702], ["O", 0.7062, 0.0148, 0.9303], ["O", 0.3933, 0.6389, 0.6252], ["O", 0.3336, 0.6294, 0.9679], ["O", 0.6564, 0.8096, 0.5678], ["O", 0.2559, 0.8832, 0.7347], ["O", 0.9936, 0.99, 0.5705], ["O", 0.3925, 0.8201, 0.8882], ["Ba", 0.6085, 0.4617, 0.9351], ["O", 0.6509, 0.7165, 0.6271], ["O", 0.7548, 0.5888, 0.5653], ["O", 0.8171, 0.1444, 0.7902], ["B", 0.0946, 0.2077, 0.7048], ["O", 0.4439, 0.3656, 0.6295], ["Ba", 0.6283, 0.9159, 0.6842], ["B", 0.5367, 0.7433, 0.6306], ["O", 0.8211, 0.1358, 0.9691], ["O", 0.2208, 0.8534, 0.9679], ["B", 0.9418, 0.5044, 0.6482], ["B", 0.2548, 0.7584, 0.8881], ["Ba", 0.231, 0.1069, 0.8205], ["O", 0.87, 0.4859, 0.6253], ["O", 0.9841, 0.9203, 0.8985], ["B", 0.7761, 0.0007, 0.7954], ["O", 0.6933, 0.7264, 0.8519], ["O", 0.1448, 0.9871, 0.8621], ["O", 0.6714, 0.8719, 0.9682], ["O", 0.8514, 0.6099, 0.8085], ["B", 0.942, 0.2629, 0.6476], ["Ba", 0.4605, 0.078, 0.9333], ["Ba", 0.1419, 0.8815, 0.6752], ["O", 0.0168, 0.224, 0.631], ["B", 0.7291, 0.4885, 0.7357], ["O", 0.1663, 0.3575, 0.7108], ["Ba", 0.2884, 0.4286, 0.6605], ["Ba", 0.031, 0.1815, 0.7603], ["O", 0.6629, 0.3098, 0.9672], ["Ba", 0.112, 0.4636, 0.5987], ["O", 0.3398, 0.1751, 0.966], ["O", 0.4887, 0.1954, 0.7676], ["O", 0.4766, 0.3451, 0.8009], ["O", 0.2048, 0.9011, 0.7991]]}, "definitions": "The barrier for holes is the channel's valence edge less the insulator's, and that for electrons is the insulator's conduction edge less the channel's. By our own rule, the glass's valence edge passes over one filled level for every 20 anions, which in oxides usually puts it 0.2 to 0.7 eV under the highest, and with nitrogen can put it further. Its conduction edge passes over up to as many empty levels that are spread over fewer than ten atoms.", "run_times": ["r²SCAN and HSE06 on the channel's crystal (8 atoms): 8 s on 16 vCPUs (Intel Xeon).", "melt, quench and vibrations of the glass with PET-MAD, 6 runs (101 atoms): 914 to 1,956 s each on 4 vCPUs (AMD EPYC, Intel Xeon).", "r²SCAN relaxation of the glass in the DFT code, 6 runs (101 atoms): 551 to 1,514 s each on 16 vCPUs (Intel Xeon).", "levels of the glass in the DFT code, once with HSE06 and twice with dielectric-dependent PBE0, 6 runs (101 atoms): 337 to 526 s each on 16 vCPUs (Intel Xeon).", "melt and quench of the insulator on the channel with PET-MAD, 10 runs (266 atoms): 547 to 7,737 s each on 16 vCPUs (AMD EPYC, Intel Xeon).", "r²SCAN relaxation of the stack in the DFT code, 10 runs (362 atoms): 236 to 728 s each on 16 vCPUs (Intel Xeon)."]}